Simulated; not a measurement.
{"formula": "Ba2NiPt6P", "space_group": "R-3m", "property": "electric field gradients and quadrupole couplings", "method": {"name": "r²SCAN", "program": "our DFT code", "known_error": "In our tests on 74 crystals, none a known magnet or with a U, 83 quadrupole couplings lay typically 10% from the measured ones, but small ones can be far off, and in four salts with nearly degenerate d orbitals Fe's Mössbauer splittings were mostly 1.6 to 3 times too large."}, "notes": ["The gradients are for atoms at rest. Vzz is the tensor's principal value of largest size. A coupling is the size of eQVzz/h, for the isotope's tabulated quadrupole moment Q (Stone, IAEA, INDC(NDS)-0833, 2021).", "Spin–orbit coupling is left out, which can move the gradients at and beside Pt. In our tests it moved some heavy elements' by next to nothing, and Bi's in Bi₂Se₃ by over half.", "The gradient at Ni is less sure than the known error says. In our repeats of gradients over 0.3 × 10²¹ V/m² that passed our other checks, our DFT code's and VASP's sizes differed by over a quarter at 17 of 48 sites of Ni and 12 of 44 of Ir, against 4% of all others.", "The gradients are those of the magnetic state, whose order, uneven filling of the orbitals or slight distortion can give a site a gradient or an asymmetry that the structure's symmetry forbids. Where it makes a site's atoms differ, the largest is given. An NQR line leaves out the hyperfine field of that order, which would split it.", "The remaining notes are on the crystal's structure and ground state.", "r²SCAN can give a metal moments that are too large, or that the real one lacks, and can choose the wrong order."], "caution": "Some of these results are doubtful; see the notes after them.", "values": {"sites": {"Ba": {"Vzz_1e21_V_per_m2": -6.87, "asymmetry": 0.0, "Vzz_axis": "along c (towards a neighbouring P)", "isotope": "137Ba", "quadrupole_coupling_size_MHz": 39.2, "highest_NQR_line_MHz": 19.6}, "Ni": {"Vzz_1e21_V_per_m2": -0.32, "asymmetry": 0.0, "isotope": "61Ni", "quadrupole_coupling_size_MHz": 1.25, "highest_NQR_line_MHz": 0.627}, "Pt": {"Vzz_1e21_V_per_m2": null}, "P": {"Vzz_1e21_V_per_m2": 2.36, "asymmetry": 0.0}}}, "structure": {"cell": {"a": 6.467, "c": 17.145}, "sites": [["Ba", "6c", 0, 0, 0.2933], ["Ni", "3a", 0, 0, 0], ["Pt", "18h", 0.1367, 0.8633, 0.1181], ["P", "3b", 0, 0, 0.5]], "relaxed_in": "r²SCAN", "starting_structure": "a calculated one from the Alexandria database"}, "ground_state": {"method": "r²SCAN", "program": "our DFT code", "energy_above_hull_meV_per_atom": 51, "magnetic_order": "ferromagnetic"}, "notes_on_the_results": {"notes": ["In 10²¹ V/m², Vzz comes out as −21.6 (asymmetry 0.70) at Pt. That isn't given as a value, since it's what is left of large parts that cancel, on which our codes have disagreed.", "At Ni and P, a coarser mesh of k-points may change the gradient by up to a quarter, or by 0.04 × 10²¹ V/m² where it is small."]}, "run_times": {"this_property": ["Our DFT code, r²SCAN single point with electric field gradients, 2 runs (10 atoms, spin-polarised): 69 s (1,024 k-points) and 2.6 min (13×13×13 k-mesh) on 16 vCPUs (AMD EPYC)."]}}